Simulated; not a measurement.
{"formula": "CuMg14ZnO16", "space_group": "Pmmm", "property": "Bader charges", "method": {"name": "r²SCAN+U (U = 3 eV on Cu), with Bader's analysis of the density", "program": "our DFT code", "known_error": "In our tests on over 100 crystals, our DFT code's and VASP's mean charges of an element differed by 0.01 e in the median, and by about 0.3 e at most, in perchlorates, where our DFT code's match a calculation with all the electrons."}, "notes": ["Sites are numbered by element in the order of the structure's list, and are given only where an element's atoms differ by 0.05 e or more.", "A Bader charge is not an oxidation state: in a salt it's usually smaller, and in an alloy it also counts how the atoms share the space.", "Our own script averages the atoms' charges, and gives any maximum of the density on a bond between two like atoms of a non-metal or metalloid to those atoms.", "The remaining notes are on the crystal's structure and ground state.", "In our tests on ten oxides and oxychlorides of divalent Cu, the gap in r²SCAN with a U missed measured ones by 0.4 eV on average, and was from 1.0 too narrow to 0.4 too wide.", "r²SCAN+U can choose the wrong magnetic order, or give one to a crystal that really has none."], "values": {"mean_charges_e": {"Cu": 1.15, "Mg": 1.74, "Zn": 1.3, "O": -1.68}, "charges_of_unlike_sites_e": {"O1": -1.55, "O2": -1.74, "O3": -1.59, "O4": -1.74, "O5": -1.56, "O6": -1.74, "O7": -1.68, "O8": -1.66, "O9": -1.74}, "mean_basin_volumes_Å3": {"Cu": 8.7, "Mg": 4.5, "Zn": 8.6, "O": 13.7}}, "structure": {"cell": {"a": 4.203, "b": 8.371, "c": 8.485}, "sites": [["Cu", "1a", 0, 0, 0], ["Mg", "1c", 0, 0, 0.5], ["Mg", "1g", 0, 0.5, 0.5], ["Mg", "2o", 0.5, 0.2473, 0], ["Mg", "2p", 0.5, 0.2498, 0.5], ["Mg", "2s", 0.5, 0, 0.2508], ["Mg", "2t", 0.5, 0.5, 0.2496], ["Mg", "4u", 0, 0.2475, 0.2507], ["Zn", "1e", 0, 0.5, 0], ["O", "1b", 0.5, 0, 0], ["O", "1d", 0.5, 0, 0.5], ["O", "1f", 0.5, 0.5, 0], ["O", "1h", 0.5, 0.5, 0.5], ["O", "2m", 0, 0.2413, 0], ["O", "2n", 0, 0.2525, 0.5], ["O", "2q", 0, 0, 0.2607], ["O", "2r", 0, 0.5, 0.2495], ["O", "4v", 0.5, 0.2504, 0.2487]], "relaxed_in": "r²SCAN+U (U = 3 eV on Cu)", "starting_structure": "a calculated one from the Materials Project"}, "ground_state": {"method": "r²SCAN+U", "program": "our DFT code", "energy_above_hull_meV_per_atom": 16, "magnetic_order": "antiferromagnetic"}, "run_times": {"this_property": ["Our DFT code, r²SCAN+U single point with Bader charges (64 atoms, 90 k-points, spin-polarised): 87 s on 16 vCPUs (AMD EPYC)."]}}